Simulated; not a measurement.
{"material": "amorphous B₀.₈Al₀.₂O₁.₅ on monolayer WS₂", "family": "amorphous insulators on monolayer channels", "design": {"channel": "WS2", "host": "B", "guest": "Al", "share": 0.2, "nitrogen": 0}, "what": "band alignment of amorphous B₀.₈Al₀.₂O₁.₅ and monolayer WS₂, as the mean of 5 stacks", "method": "A stack is periodic, with one perfect trigonal prismatic sheet of 12 formula units between the two faces of a film of the insulator. The film was melted and quenched alone by the learned potential PET-MAD, with every mass set to 25 u, and four hydrogens on each face, which extra anions balance (two H₂O in an oxide). Restraints kept it within 21 Å, the anions apart, and each hydrogen on an anion near its face. That potential, with D3's dispersion, laid the sheet on the film and set the stack's height. Then r²SCAN+rVV10 relaxed its atoms for up to about eight steps at Γ, and r²SCAN at one other k-point lined up the sheet and the film's middle by the potentials at their atoms. The insulator's edges are medians over 6 cells of the glass alone, which PET-MAD quenched and r²SCAN relaxed. They are from PBE0 with 1/ε∞ of exact exchange, in one snapshot of PET-MAD's zero-point and 300 K vibrations. The sheet is cut from the 2H crystal, as r²SCAN+rVV10 relaxes that. Its edges are the free sheet's in HSE06, each moved as spin–orbit coupling moves r²SCAN's. The code is our DFT code, but for the crystal, the spin–orbit shifts and the glass's ε∞, which are VASP's. VASP is version 6.6.1, in our patched build r9 for the channel, and its unpatched build for the permittivity. Stacks and cells of the glass are tested by their structures, with limits of our own, and those that fail are left out of the means. A stack fails if its film flew apart in the melt, if its film is polarised, if it holds a molecule of N₂, or if it partly crystallised. A cell of the glass fails for either of the last two reasons, and also counts as partly crystallised if neighbouring cations' bond-order vectors q₆ overlap by over 0.5 on average. One with a bond between two anions is also run in r²SCAN on 2×2×2 k-points, and fails unless it has a gap of at least 0.5 eV there. Any that fail several tests are counted under only one. The method's own check against measurements was made without these tests. A film counts as polarised if its ions' formal charges, such as −2 for O, add up to a dipole of over 15 e Å, or if its potential varies by over 1 eV with depth. That potential is r²SCAN's at the atoms, less the bulk glass's, averaged over each of six layers 3 Å deep, and without the part that the two surfaces share in the median of this design's films. In 3 of the 6 cells of the glass that count, the relaxation stopped with a force of over 0.1 eV/Å left. The largest is 0.39 eV/Å. The optical permittivity is from r²SCAN in VASP.", "check_against_measurements": {"summary": "This method failed its check, against 20 barriers for holes by photoemission on MoS₂ and WS₂ of one or more layers. A change of insulator was 1.31 eV off (root mean square), where 0.5 was allowed and predicting no change gives 1.28. The values were 1.0 eV off, and the worst, one each of TiO₂ and ZnO, 2.5 eV. Three changes of channel on silica were 0.95 eV off, against 0.57. Six conduction edges by internal photoemission were from 0.4 eV too low to 1.4 eV too high. These figures are from before hydrogen was tethered to the anions in the melt. The channel's gap, which the barrier for electrons subtracts, is unchecked, as are the density, the permittivity and the bonds.", "properties": {}}, "caveats": ["A stack has a gap if r²SCAN gives it over 0.3 eV at its one k-point. The others are averaged in, and the mean is unsound if they are the majority.", "By our own rule, a cell is partly crystallised if its cations' strongest Bragg peak is over half a perfect crystal's. Glassy ones have 0.15 to 0.4 of it, and some lie between.", "The hybrid's gaps of these glasses can miss those of real films by about 2 eV either way. Silica's is 9.9 eV against a measured 8.9 (Afanas'ev and Stesmans, 2000).", "The quick quench leaves defects in some films, such as molecules of water, or silicon with under four anions."], "caution": "Some of these results are doubtful; see the notes after them.", "percent_of_stacks_with_a_gap": 100.0, "channel_gap_ev": 2.09, "values": {"electron_barrier_ev": 2.943, "hole_barrier_ev": 4.284, "insulator_gap_ev": 9.316, "density_g_cm3": 1.843, "optical_permittivity": 2.093}, "standard_errors_of_sampling": {"electron_barrier_ev": 0.142, "hole_barrier_ev": 0.157, "insulator_gap_ev": 0.151, "density_g_cm3": 0.063, "optical_permittivity": 0.049}, "standard_deviation_between_stacks_ev": 0.28, "with_the_glass_edges_from": {"r2scan": {"electron_barrier_ev": 1.93, "hole_barrier_ev": 1.729}, "hse06": {"electron_barrier_ev": 2.176, "hole_barrier_ev": 2.619}, "dielectric_dependent_pbe0_at_rest": {"electron_barrier_ev": 3.198, "hole_barrier_ev": 4.584}}, "tests_of_the_structures": {"stacks": {"calculated": 16, "passed": 5, "polarised": 11}, "cells_of_the_glass": {"calculated": 6, "passed": 6}}, "estimate_for_four_sheets": {"how": "No such stack was calculated. Four free sheets' edges are placed by the potentials at their outermost sheet's atoms, in the monolayer's line-up. They are from a 6×6 k-mesh, which can widen the gap by about 0.1 eV.", "electron_barrier_ev": 2.978, "hole_barrier_ev": 4.665, "channel_gap_ev": 1.674}, "definitions": "The barrier for holes is the channel's valence edge less the insulator's, and that for electrons is the insulator's conduction edge less the channel's. By our own rule, the glass's valence edge passes over one filled level for every 20 anions, which in oxides usually puts it 0.2 to 0.7 eV under the highest, and with nitrogen can put it further. Its conduction edge passes over up to as many empty levels that are spread over fewer than ten atoms.", "notes_on_the_results": {"caveats": ["The barriers rest on the dipoles of the film's faces, which the potential and the assumed amount of hydrogen set, and the standard errors leave that out. The potential feels no long-range field, and nothing keeps a film unpolarised. So a stack's barriers are for the film's middle, between faces whose own can differ by up to 1 eV in the stacks that count. An insulator that is grown on a sheet may meet it quite differently, and its screening of the sheet's gap isn't included."]}, "run_times": ["r²SCAN and HSE06 on the channel in our DFT code, 2 runs (3 to 12 atoms): 22 to 28 s each on 16 vCPUs (AMD EPYC, Intel Xeon).", "melt, quench and vibrations of the glass with PET-MAD, 6 runs (125 atoms): 2,141 to 2,921 s each on 4 vCPUs (AMD EPYC).", "r²SCAN relaxation of the glass in our DFT code, 6 runs (125 atoms): 354 to 1,582 s each on 16 vCPUs (AMD EPYC, Intel Xeon).", "levels of the glass in our DFT code, once with HSE06 and twice with dielectric-dependent PBE0, 6 runs (125 atoms): 179 to 398 s each on 16 vCPUs (AMD EPYC, Intel Xeon).", "melt and quench of the film with PET-MAD, 16 runs (152 atoms): 2,791 to 3,656 s each on 4 vCPUs (AMD EPYC).", "relaxation of the sheet on the film with PET-MAD and D3, 16 runs (188 atoms): 478 to 703 s each on 4 vCPUs (AMD EPYC).", "r²SCAN+rVV10 relaxation of the stack in our DFT code, 16 runs (188 atoms): 52 to 246 s each on 16 vCPUs (AMD EPYC, Intel Xeon)."]}